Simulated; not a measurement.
{"formula": "C12H12CdCl2N2O2", "space_group": "P-1", "property": "point defect", "of": {"defect": "F on O's site"}, "method": {"name": "r²SCAN+rVV10 supercell at one k-point, searched from several starting structures in PBEsol, corrected for its size, and set against HSE06's band edges", "program": "VASP 6.6.1, with our DFT code for the band edges and the permittivity, and pydefect 0.10.1 for the correction"}, "notes": ["Charges from +1 to −1 were calculated, in a supercell of 124 atoms whose images lie 10.4 Å apart. There, at one mean-value k-point, away from Γ, VASP relaxed twelve defect structures with PBEsol, and then, with r²SCAN+rVV10, the best at each charge that the defect held. A relaxation stops, often at its first step in the second functional, once it is predicted to gain under 4 meV more in the first or 8 meV in the second, and that gain is counted. One that runs out of steps may have up to 50 meV left. The size correction (after Kumagai and Oba) uses a static permittivity of 3.9 to 5.6 by axis.", "The remaining notes are on the crystal's structure and ground state.", "The gap in r²SCAN+rVV10 is typically 20 to 30% too narrow, by our tests."], "caution": "Some of these results are doubtful; see the notes after them.", "values": {"stable_charges": null, "transition_levels": null, "formation_energy_with_fermi_level_at_valence_band_top_eV": null, "formation_energy_with_fermi_level_in_mid_gap_eV": null}, "structure": {"cell": {"a": 3.853, "b": 7.893, "c": 9.94, "alpha": 84.09, "beta": 82.65, "gamma": 83.68}, "sites": [["N", "2i", 0.0152, 0.2154, 0.8044], ["H", "2i", 0.0288, 0.6018, 0.0533], ["H", "2i", 0.0793, 0.9075, 0.6972], ["H", "2i", 0.1955, 0.5969, 0.766], ["H", "2i", 0.184, 0.41, 0.3173], ["H", "2i", 0.4068, 0.6062, 0.1332], ["H", "2i", 0.3437, 0.7023, 0.5309], ["Cd", "1a", 0, 0, 0], ["C", "2i", 0.0201, 0.5129, 0.7345], ["C", "2i", 0.1206, 0.6152, 0.1507], ["C", "2i", 0.1922, 0.2409, 0.6866], ["C", "2i", 0.2687, 0.9464, 0.6127], ["C", "2i", 0.3564, 0.1147, 0.5943], ["C", "2i", 0.4128, 0.8327, 0.519], ["O", "2i", 0.2223, 0.4048, 0.6365], ["Cl", "2i", 0.4186, 0.178, 0.1001]], "relaxed_in": "r²SCAN+rVV10", "starting_structure": "a measured one from the Crystallography Open Database"}, "ground_state": {"method": "r²SCAN+rVV10", "program": "our DFT code", "energy_above_hull_meV_per_atom": 215, "magnetic_order": "none"}, "notes_on_the_results": {"notes": ["The band edges are HSE06's, by our DFT code, 3.6 eV apart. Aligned by the mean electrostatic potential, HSE06's valence-band top lies 0.42 eV below r²SCAN+rVV10's, and its conduction-band bottom 0.34 eV above r²SCAN+rVV10's, whose gap is 2.88 eV with the supercell's settings. Unless it is said below, a deep level stays put while those edges move, so its depth changes by that edge's shift.", "The defect's levels aren't settled, since at a charge of −1 a run didn't finish or didn't settle.", "The study goes on without counting those runs of the defect, so none of the numbers below is settled. As the Fermi level rises through the gap, the defect's charge goes from +1 to −1. (+1/−1) lies 2.19 eV above the valence-band top and 1.46 eV below the conduction-band bottom. It takes more than one electron at once (negative U), and there the charge 0 lies 0.29 eV higher. A missing state could only deepen the donor level.", "At a charge of +1, it has 1 C at 1.41 Å, where O had 2 C at 1.35 to 1.45 Å (of which 1 C is now 2.64 Å away), and lies 0.9 Å off the site. At a charge of −1, it has 3 H at 1.84 to 1.95 Å, where O had 2 C at 1.35 to 1.45 Å (of which 2 C are now 2.78 to 3.46 Å away), and lies 2.2 Å off the site, and 2 H atoms have moved 1.2 to 1.3 Å towards the defect's site.", "Formation energy, not settled: 2.50 eV with the Fermi level in mid-gap (0.68 eV at the valence-band top and 1.40 eV at the conduction-band bottom), with chemical potentials, counted from the elements at 0 K, of −3.72 eV for F and −2.56 eV for O, in equilibrium with elemental C, solid CH₄ from the Materials Project, solid H₂O from the Materials Project, solid Cd(NH₃)₂Cl₂ from the Materials Project, solid NH₄Cl from the Materials Project, solid Cd(OH)Cl from the Materials Project and solid Cd(OH)F from OQMD. By these energies the crystal can't form from Cl₂, H₂, N₂ and O₂ at 1000 K and 1 bar (−1.20 eV for Cl, −0.71 eV for H, −1.03 eV for N and −1.10 eV for O), so, of the growths that its competing phases allow, the one that needs the least of those gases is taken, whether or not it is the best. These energies put the crystal 215 meV per atom above its competing phases of other formulas, so it is taken as level with them, which narrows the chemical potentials' range or fixes them.", "At a charge of −1 the defect can capture a hole from the valence-band top, which frees 1.90 eV. Its luminescence isn't settled, since with the atoms held the charge of 0 didn't stay on the defect, so these numbers are only for information. The atoms then move, by 4.2 amu^½ Å in mass-weighted distance, and give 1.10 eV to phonons, so the emission peaks at 0.79 eV. Of that relaxation, 0.13 eV is the correction for the cell's size, mostly for the ions' polarisation beyond it. The motion and its forces are only those within the cell. By the forces that set off that motion, the phonons' mean energy is 34 meV, and so the Huang–Rhys factor is 32. That makes the band 0.46 eV wide at half its height in the cold, and 0.60 eV at 300 K. The two states' parabolas cross 0.14 eV up, which is the classical barrier to capture without light. Any error in HSE06's gap passes into these energies. This capture is at the level (0/−1), 1.90 eV above the valence-band top and 1.75 eV below the conduction-band bottom. That isn't among the levels above, since the state at a charge of 0 misses being stable by 0.29 eV where it comes nearest. In that state, with one unpaired electron and 54% of the atoms' spin on one C, it has 1 H at 0.97 Å, where O had 2 C at 1.35 to 1.45 Å (of which 2 C are now 2.91 to 3.47 Å away), and lies 2.4 Å off the site, and 2 H atoms have moved 1.2 to 1.3 Å towards the defect's site.", "At a charge of +1 and −1 at least one starting structure didn't settle, or rearranged the whole cell, and is left out.", "At a charge of −1 it has moved so far that it is really an interstitial beside a vacancy. Only the nearest neighbours are listed, so longer bonds may be left out."], "on_the_method": {"known_error": "Twenty donors' levels were 0.15 eV from measured ones on average, but the seven deeper than 0.1 eV were 0.4 off and the worst 1.4; formation energies were 0.5 eV off for Schottky and Frenkel pairs, nearly all in halides, and a like calculation of neutral oxygen vacancies was 0.8 eV off."}}, "run_times": {"this_property": ["Our DFT code, r²SCAN single point, 2 runs (31 atoms): 6 s (36 k-points) and 13 s (144 k-points) on 16 vCPUs (AMD EPYC).", "Our DFT code, r²SCAN single point with band energies, 3 runs (31 atoms, 36 k-points): from 7 s (bands at 15 k-points) to 15 s (bands at 129 k-points) on 16 vCPUs (AMD EPYC), summing to 31 s.", "Our DFT code, HSE06 single point with band energies (31 atoms, 36 k-points, bands at 2 k-points): 2.0 min on 16 vCPUs (AMD EPYC).", "Our DFT code, r²SCAN single point with band energies (31 atoms, 64 k-points, bands at 4 k-points): 9 s on 16 vCPUs (AMD EPYC).", "Our DFT code, r²SCAN DFPT Γ-point phonons, permittivity and Born charges with their ground state (31 atoms, 36 k-points, further k-points of its own for the field's response): 54 s on 16 vCPUs (AMD EPYC).", "pydefect, finite-size charge corrections, 13 runs: 2 to 3 s each on 4 vCPUs (AMD EPYC), summing to 31 s.", "Its runs, timed or not, include those on the perfect crystal, and any on an element, but not those behind its hull of competing phases."]}}